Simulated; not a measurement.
{"material": "amorphous B₀.₆Y₀.₄O₀.₉₁N₀.₃₉ on 4H-SiC", "family": "amorphous insulators on GaN and silicon carbide", "design": {"channel": "4H-SiC", "host": "B", "guest": "Y", "share": 0.4, "nitrogen": 0.3}, "what": "one cell of amorphous B₀.₆Y₀.₄O₀.₉₁N₀.₃₉", "formula": "Y21B31N20O48", "method": "Quenched from the melt with the learned potential PET-MAD, which also gave the vibrations, and relaxed with its cell in r²SCAN (our DFT code). The gap with vibrations is from one snapshot, so its difference from the gap at rest is noisy. A gap is at Γ. It passes over one filled level for every 20 anions, and up to as many empty ones that are spread over fewer than ten atoms. The optical permittivity is from r²SCAN in VASP.", "check_against_measurements": {"summary": "Barriers for holes were compared with 18 photoemission values from three groups, mostly of simple oxides on GaN. A change of insulator within one group's values was 0.63 eV off, against 1.03 eV for predicting no change, but among the metal oxides alone it was hardly better than predicting no change. Barriers for electrons failed the same check (1.6 eV off, no better than no change), and oxynitrides, the interface's own dipole and the other properties are unchecked.", "properties": {"barrier for holes": {"bar": "missed, with an error in a change of 0.63 eV, where 0.5 was allowed and predicting no change gives 1.03", "least_change_taken_as_resolved": "0.65 eV"}}, "failed": {"barrier for electrons": "an error in a change of 1.63 eV, against a bar of 0.50 and 1.60 for predicting no change"}}, "known_limit": "Against 12 measured cases on GaN and SiC, ten of this method's conduction edges were within about 0.8 eV, as often high as low. MgO's was about 3 eV too low, and that of an oxide of Al and Ti 1.5 eV too high. So a change in the barrier for electrons between insulators was no better than predicting none.", "caveats": ["By our own rule, a cell is partly crystallised if its cations' strongest Bragg peak is over half a perfect crystal's. Glassy ones have 0.15 to 0.4 of it, and some lie between.", "The hybrid's gaps of these glasses can miss those of real films by about 2 eV either way. Silica's is 9.9 eV against a measured 8.9 (Afanas'ev and Stesmans, 2000), and MgO's barriers on GaN are 2.3 eV for holes and 0.1 for electrons, against a measured 1.2 and 2.8 (Supardan and colleagues, 2019)."], "quench_ps": 14.4, "partly_crystallised": false, "density_g_cm3": 3.823, "optical_permittivity_zz": 3.581, "gap_ev": {"r2scan": 4.015, "hse06": 4.939, "dielectric_dependent_pbe0": 5.943, "dielectric_dependent_pbe0_with_vibrations": 5.68}, "cations": {"B": {"anions_around": 2.968, "median_bond_angstrom": 1.415}, "Y": {"anions_around": 7.19, "median_bond_angstrom": 2.379}}, "largest_force_left_ev_angstrom": 0.032, "structure_from_learned_potential": {"lattice_angstrom": [[11.304, 0.0, 0.0], [0.0, 11.304, 0.0], [0.0, 0.0, 11.304]], "sites_fractional": [["O", 0.0838, 0.0109, 0.6451], ["B", 0.2257, 0.479, 0.7202], ["O", 0.0829, 0.8746, 0.1654], ["O", 0.3687, 0.7164, 0.9605], ["B", 0.2422, 0.4545, 0.1764], ["O", 0.1446, 0.4217, 0.0878], ["B", 0.2649, 0.2643, 0.2888], ["Y", 0.414, 0.5613, 0.3277], ["O", 0.0427, 0.0308, 0.0181], ["B", 0.0758, 0.5144, 0.0372], ["Y", 0.6478, 0.9418, 0.615], ["O", 0.9419, 0.8516, 0.0111], ["N", 0.212, 0.7885, 0.8193], ["Y", 0.0209, 0.6985, 0.8735], ["O", 0.5874, 0.2351, 0.9133], ["N", 0.2203, 0.5719, 0.7929], ["N", 0.042, 0.2214, 0.5638], ["O", 0.7287, 0.5896, 0.3876], ["B", 0.8057, 0.9948, 0.4596], ["B", 0.4784, 0.2894, 0.9304], ["O", 0.4673, 0.9599, 0.7034], ["O", 0.2806, 0.9498, 0.4704], ["O", 0.4403, 0.7123, 0.4714], ["O", 0.9539, 0.4662, 0.5476], ["O", 0.5925, 0.5419, 0.2282], ["B", 0.6567, 0.5519, 0.4872], ["Y", 0.4546, 0.4139, 0.6235], ["Y", 0.2797, 0.9153, 0.6652], ["B", 0.6309, 0.2952, 0.5123], ["B", 0.2646, 0.0114, 0.9574], ["O", 0.8, 0.0662, 0.5596], ["B", 0.9637, 0.495, 0.665], ["N", 0.3932, 0.3219, 0.8497], ["B", 0.0591, 0.1132, 0.5933], ["Y", 0.8723, 0.032, 0.9117], ["O", 0.9538, 0.7368, 0.3476], ["N", 0.3601, 0.9955, 0.2167], ["B", 0.4739, 0.0522, 0.1924], ["N", 0.9416, 0.8922, 0.763], ["Y", 0.388, 0.5165, 0.9226], ["O", 0.4932, 0.5441, 0.752], ["N", 0.211, 0.1607, 0.2446], ["O", 0.3157, 0.5469, 0.1281], ["Y", 0.842, 0.2645, 0.6111], ["N", 0.2186, 0.7145, 0.3315], ["Y", 0.2449, 0.7405, 0.1339], ["O", 0.7299, 0.2559, 0.1691], ["B", 0.0069, 0.9014, 0.6579], ["N", 0.9971, 0.4733, 0.9381], ["B", 0.4706, 0.0803, 0.6992], ["B", 0.2929, 0.7986, 0.9134], ["O", 0.7079, 0.5796, 0.5913], ["O", 0.9619, 0.6074, 0.7015], ["O", 0.7157, 0.8139, 0.1566], ["N", 0.7342, 0.9376, 0.8078], ["B", 0.6648, 0.9222, 0.1311], ["B", 0.354, 0.6588, 0.541], ["O", 0.3274, 0.5414, 0.5112], ["O", 0.769, 0.7699, 0.687], ["O", 0.02, 0.8294, 0.5655], ["O", 0.6923, 0.9633, 0.0107], ["O", 0.7756, 0.8794, 0.4723], ["B", 0.8376, 0.2151, 0.1367], ["Y", 0.6408, 0.1538, 0.3217], ["O", 0.5816, 0.1284, 0.7288], ["N", 0.4752, 0.1819, 0.2052], ["O", 0.2585, 0.0413, 0.8431], ["Y", 0.6629, 0.4197, 0.0784], ["Y", 0.1357, 0.3975, 0.485], ["O", 0.6433, 0.3346, 0.626], ["B", 0.706, 0.5621, 0.2703], ["B", 0.6469, 0.1903, 0.8144], ["B", 0.9258, 0.089, 0.3055], ["N", 0.2976, 0.7216, 0.6338], ["O", 0.5732, 0.5541, 0.9748], ["O", 0.4345, 0.7311, 0.2189], ["O", 0.3776, 0.1403, 0.6484], ["Y", 0.9096, 0.7182, 0.1647], ["O", 0.5538, 0.4974, 0.4664], ["O", 0.8663, 0.2256, 0.0084], ["B", 0.0273, 0.9209, 0.0679], ["B", 0.8184, 0.8584, 0.753], ["O", 0.7922, 0.553, 0.1869], ["B", 0.6742, 0.8903, 0.9085], ["Y", 0.5603, 0.7095, 0.0827], ["O", 0.5245, 0.2571, 0.4663], ["N", 0.0767, 0.6361, 0.0638], ["O", 0.835, 0.6194, 0.9278], ["Y", 0.3711, 0.12, 0.44], ["O", 0.2704, 0.2846, 0.4096], ["N", 0.774, 0.2038, 0.8144], ["N", 0.1768, 0.4882, 0.2992], ["O", 0.7331, 0.2809, 0.4466], ["N", 0.9288, 0.165, 0.2036], ["O", 0.5399, 0.0109, 0.4554], ["O", 0.6179, 0.7855, 0.9097], ["N", 0.58, 0.9813, 0.2], ["B", 0.4214, 0.2854, 0.1563], ["B", 0.0225, 0.3796, 0.8551], ["B", 0.8063, 0.2852, 0.9092], ["Y", 0.6663, 0.6099, 0.7944], ["N", 0.3238, 0.3479, 0.2085], ["O", 0.473, 0.3386, 0.0507], ["O", 0.2824, 0.8961, 0.9926], ["O", 0.2609, 0.0975, 0.0469], ["N", 0.7847, 0.4093, 0.9151], ["N", 0.2357, 0.3831, 0.6566], ["O", 0.811, 0.0502, 0.3471], ["B", 0.1803, 0.605, 0.3203], ["B", 0.8694, 0.5033, 0.9302], ["O", 0.0833, 0.2793, 0.8817], ["Y", 0.0869, 0.2126, 0.0882], ["B", 0.2464, 0.6889, 0.7412], ["Y", 0.8683, 0.6938, 0.5179], ["B", 0.2766, 0.0803, 0.1746], ["Y", 0.4399, 0.8666, 0.3541], ["Y", 0.2445, 0.226, 0.7796], ["Y", 0.0974, 0.871, 0.3799], ["O", 0.0136, 0.0395, 0.3669], ["O", 0.9732, 0.3929, 0.7401]]}, "structure_after_r2scan": {"lattice_angstrom": [[11.257, -0.171, -0.264], [-0.171, 11.328, 0.209], [-0.264, 0.209, 11.085]], "sites_fractional": [["O", 0.0857, 0.0205, 0.6241], ["B", 0.2195, 0.4885, 0.6992], ["O", 0.0877, 0.8754, 0.1697], ["O", 0.3708, 0.7211, 0.9641], ["B", 0.2459, 0.4532, 0.1787], ["O", 0.1425, 0.4221, 0.0951], ["B", 0.2567, 0.2546, 0.2916], ["Y", 0.4224, 0.5382, 0.327], ["O", 0.0311, 0.0367, 0.0303], ["B", 0.0766, 0.5155, 0.0382], ["Y", 0.6208, 0.9043, 0.6057], ["O", 0.9452, 0.8495, 0.006], ["N", 0.2084, 0.7864, 0.8168], ["Y", 0.018, 0.7049, 0.8681], ["O", 0.5769, 0.2517, 0.919], ["N", 0.2186, 0.5712, 0.7825], ["N", 0.0248, 0.2205, 0.568], ["O", 0.7335, 0.5842, 0.3887], ["B", 0.7985, 0.9896, 0.465], ["B", 0.4591, 0.2905, 0.9183], ["O", 0.4638, 0.9622, 0.7078], ["O", 0.2798, 0.9428, 0.4638], ["O", 0.4978, 0.7572, 0.5302], ["O", 0.9533, 0.4827, 0.5401], ["O", 0.5941, 0.5204, 0.2293], ["B", 0.6653, 0.5421, 0.4899], ["Y", 0.4522, 0.4124, 0.6287], ["Y", 0.2735, 0.9227, 0.6636], ["B", 0.6253, 0.2983, 0.5074], ["B", 0.2601, 0.0151, 0.9513], ["O", 0.7799, 0.0608, 0.5583], ["B", 0.9584, 0.4999, 0.661], ["N", 0.3766, 0.3197, 0.8281], ["B", 0.0425, 0.1069, 0.5349], ["Y", 0.8679, 0.0341, 0.905], ["O", 0.9566, 0.7359, 0.3455], ["N", 0.3649, 0.986, 0.208], ["B", 0.4781, 0.0475, 0.1824], ["N", 0.9407, 0.9095, 0.7519], ["Y", 0.3822, 0.5149, 0.9169], ["O", 0.4951, 0.5417, 0.7536], ["N", 0.2209, 0.1414, 0.2503], ["O", 0.3215, 0.5431, 0.1252], ["Y", 0.8313, 0.2522, 0.6205], ["N", 0.2302, 0.7218, 0.3399], ["Y", 0.2493, 0.7379, 0.1341], ["O", 0.7438, 0.2512, 0.1767], ["B", 0.0114, 0.9146, 0.6495], ["N", 0.9969, 0.4742, 0.9367], ["B", 0.4644, 0.0826, 0.7012], ["B", 0.2929, 0.8022, 0.9121], ["O", 0.7145, 0.5714, 0.5974], ["O", 0.9569, 0.6091, 0.7034], ["O", 0.7183, 0.813, 0.1561], ["N", 0.7314, 0.9354, 0.7974], ["B", 0.6664, 0.921, 0.1255], ["B", 0.4, 0.6841, 0.568], ["O", 0.3789, 0.5769, 0.5161], ["O", 0.7732, 0.7657, 0.6901], ["O", 0.0256, 0.8302, 0.5679], ["O", 0.6909, 0.961, 0.0016], ["O", 0.7716, 0.8736, 0.4694], ["B", 0.8542, 0.2223, 0.1509], ["Y", 0.643, 0.1476, 0.3272], ["O", 0.5663, 0.1383, 0.7443], ["N", 0.4778, 0.1794, 0.1963], ["O", 0.2464, 0.049, 0.8357], ["Y", 0.6483, 0.4022, 0.0786], ["Y", 0.1013, 0.381, 0.4661], ["O", 0.6385, 0.3271, 0.6262], ["B", 0.7089, 0.5488, 0.2715], ["B", 0.6357, 0.1988, 0.826], ["B", 0.9352, 0.107, 0.3299], ["N", 0.322, 0.7339, 0.6481], ["O", 0.5717, 0.5504, 0.9787], ["O", 0.447, 0.7154, 0.2352], ["O", 0.368, 0.1355, 0.6392], ["Y", 0.9074, 0.7105, 0.159], ["O", 0.5647, 0.4805, 0.4645], ["O", 0.8818, 0.2306, 0.0226], ["B", 0.0259, 0.9214, 0.0704], ["B", 0.8189, 0.8647, 0.745], ["O", 0.7921, 0.5455, 0.1877], ["B", 0.673, 0.8869, 0.8996], ["Y", 0.5608, 0.7028, 0.0855], ["O", 0.5212, 0.2533, 0.454], ["N", 0.0803, 0.6362, 0.0649], ["O", 0.8388, 0.6195, 0.9393], ["Y", 0.371, 0.1151, 0.4293], ["O", 0.2502, 0.2738, 0.4125], ["N", 0.7644, 0.2061, 0.8329], ["N", 0.1963, 0.4946, 0.3049], ["O", 0.7303, 0.2858, 0.4469], ["N", 0.951, 0.1848, 0.2298], ["O", 0.5376, 0.0076, 0.4469], ["O", 0.6183, 0.7795, 0.906], ["N", 0.585, 0.9804, 0.1911], ["B", 0.4126, 0.2798, 0.1518], ["B", 0.0192, 0.3833, 0.8535], ["B", 0.8078, 0.2873, 0.9235], ["Y", 0.6699, 0.6103, 0.8001], ["N", 0.3199, 0.3395, 0.2118], ["O", 0.4452, 0.3391, 0.0393], ["O", 0.2829, 0.8993, 0.9885], ["O", 0.2558, 0.0966, 0.0429], ["N", 0.7824, 0.4093, 0.9276], ["N", 0.2255, 0.4003, 0.6268], ["O", 0.8252, 0.0497, 0.351], ["B", 0.1968, 0.6096, 0.331], ["B", 0.8693, 0.5029, 0.9385], ["O", 0.0838, 0.285, 0.878], ["Y", 0.0945, 0.2158, 0.0836], ["B", 0.2516, 0.6921, 0.741], ["Y", 0.869, 0.6954, 0.5199], ["B", 0.2789, 0.0702, 0.1705], ["Y", 0.4331, 0.8571, 0.359], ["Y", 0.2138, 0.2252, 0.74], ["Y", 0.1022, 0.8662, 0.3789], ["O", 0.0232, 0.0624, 0.416], ["O", 0.9614, 0.3952, 0.7371]]}, "run_times": ["r²SCAN and HSE06 on the channel's crystal in our DFT code (8 atoms): 8 s on 16 vCPUs (Intel Xeon).", "melt, quench and vibrations of the glass with PET-MAD, 6 runs (120 atoms): 2,911 to 3,081 s each on 4 vCPUs (AMD EPYC).", "r²SCAN relaxation of the glass in our DFT code, 6 runs (120 atoms): 282 to 682 s each on 16 vCPUs (Intel Xeon).", "levels of the glass in our DFT code, once with HSE06 and twice with dielectric-dependent PBE0, 6 runs (120 atoms): 299 to 639 s each on 16 vCPUs (Intel Xeon).", "melt and quench of the insulator on the channel with PET-MAD, 10 runs (294 atoms): 833 to 1,771 s each on 16 vCPUs (AMD EPYC, Intel Xeon).", "r²SCAN relaxation of the stack in our DFT code, 10 runs (390 atoms): 203 to 531 s each on 16 vCPUs (Intel Xeon)."]}